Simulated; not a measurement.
{"title": "S (adatom) + Si (top layer) → S (top layer) + Si (adatom), on Si₀.₅Ge₀.₅(001)-2×1, strained to the lattice of Si (−2.0%), with its path", "sort": "an adatom's exchange into the top layer", "process": "epitaxy on Si₀.₅Ge₀.₅ from the vapour, or its doping, pretreatment or contamination", "equation": "S (adatom) + Si (top layer) → S (top layer) + Si (adatom)", "surface": "Si₀.₅Ge₀.₅(001)-2×1, strained to the lattice of Si (−2.0%): rows of dimers, eight to a cell. It is clean. Before the step it holds one adatom, in the lowest place that was found outside the top layer. The displaced atom ends wherever the lowest path that was found leaves it, which needn't be its own lowest place.", "series": [{"series": "an adatom's exchange into the top layer, as the dopant changes (crystal: Si₀.₅Ge₀.₅; face: (001)-2×1; cover: none; strain: that of growth on Si)", "what_changes": "the dopant", "here": "S"}, {"series": "an adatom's exchange into the top layer, as the crystal changes (dopant: S; face: (001)-2×1; cover: none; strain: that of growth on Si)", "what_changes": "the crystal", "here": "Si₀.₅Ge₀.₅"}], "method": {"slab": "The slab has 7 atomic layers, and was built, before its strain, at the weighted mean of the r²SCAN+rVV10 lattice constants of Si and Ge. Its atoms are in one fixed random arrangement, apart from the site's, and other arrangements would give other values. Its lowest two layers are held, as is the underside's ending of H. The top's reconstruction and cover were chosen, and weren't tested against others. For this record DFT relaxed all but the 64 held atoms of the slab's 145 (Ge₅₅Si₅₇H₃₂S), in a periodic cell of 15.37 by 15.37 Å at 90° (2.36 nm²) that is 25 Å high.", "dft": "Plane-wave PAW DFT in our DFT code, with a cutoff of 510 eV (around which the plane waves fade out), the single k-point (0.25, 0.25), Gaussian smearing of 0.02 eV and a dipole correction. Structures were converged on r²SCAN+rVV10's own forces, to 0.03 eV/Å unless a doubt says otherwise, by our optimiser, in which a learned potential only chooses the next point. Each energy is then a single point with a search for lower electronic states, magnetic ones included. The values in HSE06-D3(BJ), rev-vdW-DF2 and RPBE are such single points on r²SCAN+rVV10's structures, and not those methods' own minima or saddles. RPBE has no dispersion term, so can put a state that dispersion binds, as it does a large adsorbed molecule, far too high.", "search": "Paths were searched with the potential PET-MAD (PET-MAD-S 1.6, learned from r²SCAN without spin), with D3(BJ) added. It relaxed 32 chains of images to 8 given ends, and found 30 paths, repeats included. 3 of the lowest paths were then tried in DFT. The record gives one that runs downhill from the gas if there is one, and otherwise the lowest, preferring those without side reactions. Each saddle has a negative curvature in DFT, and was followed down on both sides. A lower path, or another reaction altogether, may exist.", "zero_point_terms": "They are harmonic, from the vibrations of 5 atoms at and around the reacting bonds, with all the others held. Each is for r²SCAN+rVV10's own states, and needn't suit a method whose value is between others. ", "warnings": "The optimiser's points go through the program's interface for dynamics, which can warn of a trajectory's energy whenever the search jumps to an unrelated structure. A real change of electronic state at a given structure shows against its single point, and is then listed as a doubt."}, "known_errors": ["This sort of step hasn't been checked against measurements. Where 17 of our saddles' energies from the gas were set against experiments, mostly for small molecules on silicon and metals, r²SCAN+rVV10 was off by 0.38 eV on average (70% of their mean size), and too low in 16. On the same structures the error was 0.30 eV (55%) in rev-vdW-DF2, 0.28 eV (51%) in RPBE.", "In 94 random steps of this kind, a second search with two to four times the tries found a path more than 0.1 eV lower, or one with no barrier, in 6, where barriers averaged 1.0 eV. Six slower ones hadn't ended, and neither search can find a mechanism that wasn't among its routes.", "On our structures, mostly of non-metals, VASP's single points repeated 133 of r²SCAN+rVV10's barriers to 0.008 eV on average (1% of their mean size), and 159 reaction energies to 0.012 eV (1%). A finer k-mesh moved such values by under 0.01 eV on average (under 1%), and by 0.17 eV at most.", "Energies are electronic ones, extrapolated to no smearing, with no zero-point, thermal or entropy terms and no spin–orbit coupling. They hold for this slab and coverage, and the slab's size wasn't varied for this case."], "doubts": ["Some of these results are doubtful; see the notes after them."], "reacting_bonds": {"site_and_mechanism": "the S adatom takes a top Si atom's place, and pushes it out onto the surface"}, "outcome": "4 saddles were found on the path.", "values": [{"quantity": "barrier", "definition": "The energy of saddle 2 less that of the surface before the step. It's the path's largest rise from a minimum to a later saddle. In HSE06-D3(BJ), another of the path's saddles or minima gives a larger value, which is the one given.", "eV": {"r²SCAN+rVV10": 1.69, "HSE06-D3(BJ)": 1.73, "rev-vdW-DF2": 1.43, "RPBE": 1.57}, "agreement": "The slab's 3 methods with dispersion span 0.30 eV, or 18% of r²SCAN+rVV10's value.", "zero_point_term_to_add_eV": {"r²SCAN+rVV10": -0.04}}, {"quantity": "reverse barrier", "definition": "The energy of saddle 2 less that of the path's end. It's the largest such rise on the way back from the path's end. In HSE06-D3(BJ), another of the path's saddles or minima gives a larger value, which is the one given.", "eV": {"r²SCAN+rVV10": 1.19, "HSE06-D3(BJ)": 1.19, "rev-vdW-DF2": 1.11, "RPBE": 1.14}, "agreement": "The slab's 3 methods with dispersion span 0.08 eV, or 7% of r²SCAN+rVV10's value.", "zero_point_term_to_add_eV": {"r²SCAN+rVV10": -0.02}}, {"quantity": "reaction energy", "definition": "The energy of the path's end less that of the surface before the step. It's negative where the step releases energy. The product is the minimum in which this path ends, and may not be the lowest.", "eV": {"r²SCAN+rVV10": 0.5, "HSE06-D3(BJ)": 0.55, "rev-vdW-DF2": 0.33, "RPBE": 0.43}, "agreement": "The slab's 3 methods with dispersion agree on the sign, and span 0.22 eV, or 44% of r²SCAN+rVV10's value. RPBE, without dispersion, has the same sign as r²SCAN+rVV10.", "zero_point_term_to_add_eV": {"r²SCAN+rVV10": -0.02}}], "rate_constants": {"about": "log₁₀ of rates in s⁻¹ over one saddle at one site, by harmonic transition-state theory. Each takes its method's energies, and r²SCAN+rVV10's quantum vibrations of the atoms that the zero-point terms cover, with those under 50 cm⁻¹ raised to that. The spread is that of the methods with dispersion. It isn't the whole error, since tunnelling, other paths, anharmonic motion and the other atoms' entropy are left out. None is given where a barrier is too low for the theory, or from a molecule that the method binds by under 3kT. They haven't been checked against measurements, and aren't rates of growth or etching.", "tables": [{"of": "From the surface before the step over saddle 2. In HSE06-D3(BJ) another saddle or minimum gives a larger rise, so there the step is probably slower. ", "rates": [{"celsius": 400, "log10_per_second": {"r²SCAN+rVV10": 0.5, "HSE06-D3(BJ)": 0.6, "rev-vdW-DF2": 2.4, "RPBE": 1.4}, "spread_in_decades": 1.9}, {"celsius": 600, "log10_per_second": {"r²SCAN+rVV10": 3.4, "HSE06-D3(BJ)": 3.5, "rev-vdW-DF2": 4.9, "RPBE": 4.1}, "spread_in_decades": 1.5}, {"celsius": 800, "log10_per_second": {"r²SCAN+rVV10": 5.2, "HSE06-D3(BJ)": 5.3, "rev-vdW-DF2": 6.4, "RPBE": 5.8}, "spread_in_decades": 1.2}, {"celsius": 1000, "log10_per_second": {"r²SCAN+rVV10": 6.4, "HSE06-D3(BJ)": 6.5, "rev-vdW-DF2": 7.5, "RPBE": 6.9}, "spread_in_decades": 1.1}]}, {"of": "Backwards from the path's end over saddle 2. In HSE06-D3(BJ) another saddle or minimum gives a larger rise, so there the step is probably slower. ", "rates": [{"celsius": 400, "log10_per_second": {"r²SCAN+rVV10": 4.1, "HSE06-D3(BJ)": 4.5, "rev-vdW-DF2": 4.7, "RPBE": 4.5}, "spread_in_decades": 0.6}, {"celsius": 600, "log10_per_second": {"r²SCAN+rVV10": 6.1, "HSE06-D3(BJ)": 6.5, "rev-vdW-DF2": 6.6, "RPBE": 6.4}, "spread_in_decades": 0.5}, {"celsius": 800, "log10_per_second": {"r²SCAN+rVV10": 7.4, "HSE06-D3(BJ)": 7.7, "rev-vdW-DF2": 7.8, "RPBE": 7.6}, "spread_in_decades": 0.4}, {"celsius": 1000, "log10_per_second": {"r²SCAN+rVV10": 8.3, "HSE06-D3(BJ)": 8.5, "rev-vdW-DF2": 8.6, "RPBE": 8.5}, "spread_in_decades": 0.3}]}]}, "notes": ["Some of this surface's bare mixed dimers have Si up, as a row's tilts were started alternating. ", "HSE06-D3(BJ)'s values are less sure, since the program warned of the surface before the step, saddle 1, saddle 2, saddle 3, saddle 4 and the path's end (dispersion reference change)."], "states": {"about": "All of these are r²SCAN+rVV10's, unless a key names another method. An atom's number is its place in the cell, and a bonded neighbour is any atom within about 1.3 times the sum of the covalent radii, which at a saddle can be a mere contact. Energies count from the surface before the step, with any arriving gas far away. An imaginary wavenumber is from DFT's curvature along a direction that the optimiser's model gave, so its size is a lower limit. Bader's charges are left out where their basins were doubtful, and on a slab with covalent bonds between like atoms, where their signs can mislead. Löwdin's are on another scale, and are too positive by the electrons that their orbitals miss, as their mean shows. Atoms' moments are Hirshfeld's. A slab's gap and edges are those of the whole thin slab at its k-points, surface states and underside included, so they aren't the material's own. Those points omit Γ, so they can overstate even the slab's gap, and serve only to compare states. The dipole is the whole cell's, and is positive where its positive end is on top.", "in_order": [{"state": "the surface before the step", "is": "a minimum", "energy_eV": 0.0, "bonded_neighbours_Å": {"Si10": "S145 2.19, Si9 2.31, Si26 2.34, Ge22 2.38", "S145": "Si9 2.15, Si10 2.19"}, "loewdin_charges_e": {"Si10": 0.24, "S145": -0.23, "mean of all atoms": 0.04}, "gap_eV": {"r²SCAN+rVV10": 0.82, "HSE06-D3(BJ)": 1.2}, "band_edges_from_the_vacuum_eV": {"r²SCAN+rVV10": {"highest_filled": -5.32, "lowest_empty": -4.5}, "HSE06-D3(BJ)": {"highest_filled": -5.47, "lowest_empty": -4.27}}, "dipole_e_Å": -0.28}, {"state": "the path's start", "is": "a minimum", "energy_eV": 0.0}, {"state": "saddle 1", "is": "a saddle", "energy_eV": 1.51, "imaginary_wavenumber_per_cm": 115, "bonded_neighbours_Å": {"Si10": "S145 2.03, Si26 2.34, Si9 2.41, Ge22 2.50", "S145": "Si10 2.03"}, "loewdin_charges_e": {"Si10": 0.35, "S145": -0.32, "mean of all atoms": 0.04}, "moments_muB": {"cell": 0.0, "Si9": -0.51, "S145": 0.36, "Ge22": 0.11}, "gap_eV": {"r²SCAN+rVV10": 0.54, "HSE06-D3(BJ)": 0.92}, "dipole_e_Å": -0.38, "other_bonds_since_the_reactants": "Si9–S145 parted"}, {"state": "intermediate 1", "is": "a minimum", "energy_eV": 1.0, "other_bonds_since_the_reactants": "Ge22–S145 formed, and Si9–S145 parted"}, {"state": "saddle 2", "is": "a saddle", "energy_eV": 1.69, "imaginary_wavenumber_per_cm": 93, "bonded_neighbours_Å": {"Si10": "S145 2.16, Si9 2.27, Si26 2.44, Si25 2.68", "S145": "Si10 2.16, Si26 2.56, Ge22 2.34"}, "loewdin_charges_e": {"Si10": 0.3, "S145": -0.14, "mean of all atoms": 0.04}, "gap_eV": {"r²SCAN+rVV10": 0.75, "HSE06-D3(BJ)": 1.09}, "dipole_e_Å": -0.24, "other_bonds_since_the_reactants": "Si10–Si25, Ge22–S145 and Si26–S145 formed, and Si9–S145 and Si10–Ge22 parted"}, {"state": "intermediate 2", "is": "a minimum", "energy_eV": 1.53, "other_bonds_since_the_reactants": "Si10–Si25, Ge22–S145 and Si26–S145 formed, and Si9–S145, Si10–Ge22 and Si10–Si26 parted"}, {"state": "saddle 3", "is": "a saddle", "energy_eV": 1.67, "imaginary_wavenumber_per_cm": 121, "bonded_neighbours_Å": {"Si10": "Si9 2.27, Si13 2.45, Si25 2.49", "S145": "Si26 2.20, Ge22 2.40"}, "loewdin_charges_e": {"Si10": 0.26, "S145": -0.22, "mean of all atoms": 0.04}, "gap_eV": {"r²SCAN+rVV10": 0.66, "HSE06-D3(BJ)": 1.0}, "dipole_e_Å": -0.24, "other_bonds_since_the_reactants": "Si10–Si13, Si10–Si25, Ge22–S145 and Si26–S145 formed, and Si9–S145, Si10–Ge22, Si10–Si26 and Si10–S145 parted"}, {"state": "intermediate 3", "is": "a minimum", "energy_eV": 1.42, "other_bonds_since_the_reactants": "Si10–Si13, Si10–Si25, Ge22–S145 and Si26–S145 formed, and Si9–S145, Si10–Ge22, Si10–Si26 and Si10–S145 parted"}, {"state": "saddle 4", "is": "a saddle", "energy_eV": 1.43, "imaginary_wavenumber_per_cm": 92, "bonded_neighbours_Å": {"Si10": "Si9 2.19, Si13 2.36, Si25 2.54", "S145": "Si26 2.17, Ge22 2.29"}, "loewdin_charges_e": {"Si10": 0.15, "S145": -0.29, "mean of all atoms": 0.04}, "gap_eV": {"r²SCAN+rVV10": 0.7, "HSE06-D3(BJ)": 1.06}, "dipole_e_Å": -0.24, "other_bonds_since_the_reactants": "Si10–Si13, Si10–Si25, Ge22–S145 and Si26–S145 formed, and Si9–S145, Si10–Ge22, Si10–Si26 and Si10–S145 parted"}, {"state": "the path's end", "is": "a minimum", "energy_eV": 0.5, "bonded_neighbours_Å": {"Si10": "Si9 2.33, Si13 2.36, Si25 2.42", "S145": "Si26 2.30, Si9 2.31, Ge22 2.44"}, "loewdin_charges_e": {"Si10": 0.0, "S145": -0.13, "mean of all atoms": 0.04}, "gap_eV": {"r²SCAN+rVV10": 0.84, "HSE06-D3(BJ)": 1.21}, "dipole_e_Å": -0.28, "other_bonds_since_the_reactants": "Si10–Si13, Si10–Si25, Ge22–S145 and Si26–S145 formed, and Si10–Ge22, Si10–Si26 and Si10–S145 parted"}]}, "structures": {"about": "Positions in Å of the reacting groups and the atoms that hold them, with the vacuum along +z. The slab is periodic in its plane, so two bonded atoms may be printed a cell apart. The minima and saddles are r²SCAN+rVV10's.", "the path's start": "Si9 0.80 7.74 15.07; Si10 3.11 7.75 15.11; Si13 1.02 11.61 14.82; Ge22 3.74 5.64 14.20; Si25 0.08 9.67 13.97; Si26 3.69 9.76 14.07; S145 1.89 7.81 16.92", "saddle 1": "Si9 0.86 7.74 15.29; Si10 3.26 7.84 15.26; Si13 1.01 11.58 14.78; Ge22 3.68 5.62 14.17; Si25 0.14 9.56 13.96; Si26 3.70 9.77 14.02; S145 4.73 7.25 16.54", "saddle 2": "Si9 -0.09 7.66 15.58; Si10 2.02 8.44 15.42; Si13 1.00 11.48 14.77; Ge22 3.78 5.55 14.08; Si25 0.00 9.51 14.02; Si26 3.59 9.80 14.12; S145 3.98 7.55 15.27", "saddle 3": "Si9 -0.65 7.75 15.28; Si10 0.97 9.11 16.08; Si13 1.00 11.34 15.08; Ge22 3.65 5.87 14.19; Si25 0.12 9.54 13.78; Si26 3.74 9.67 14.00; S145 3.47 7.96 15.36", "saddle 4": "Si9 -0.26 7.78 15.28; Si10 0.22 9.63 16.33; Si13 0.87 11.47 15.00; Ge22 3.75 5.81 14.14; Si25 0.07 9.57 13.80; Si26 3.74 9.53 14.09; S145 3.79 7.75 15.34", "the path's end": "Si9 0.88 7.88 15.22; Si10 -0.36 9.61 16.16; Si13 0.90 11.37 15.21; Ge22 3.69 5.67 14.06; Si25 0.04 9.61 13.77; Si26 3.67 9.69 14.02; S145 3.19 7.77 15.18"}, "notes_on_the_results": {"doubts": ["The single point of saddle 1, whose energy is the one used, lies 0.14 eV below the run that made its structure, so the two are probably in different electronic states."]}, "run_times": ["relaxations with the learned potential PET-MAD and D3(BJ), 5 runs (145 atoms): 50 to 444 s each on 8 vCPUs (Intel Xeon).", "r²SCAN+rVV10 relaxation in our DFT code, with the learned potential PET-MAD choosing the steps, 10 runs (145 atoms): 86 to 231 s each on 16 vCPUs (AMD EPYC, Intel Xeon).", "r²SCAN+rVV10 single point in our DFT code, with a search for lower electronic states, 19 runs (145 atoms): 205 to 936 s each on 16 vCPUs (AMD EPYC, AMD EPYC 9755, Intel Xeon).", "search for the step's paths with the learned potential PET-MAD and D3(BJ) (145 atoms): 10,716 s on 16 vCPUs (AMD EPYC).", "r²SCAN+rVV10 search for saddles and their ends in our DFT code, with the learned potential PET-MAD choosing the steps, 2 runs (145 atoms): 3,428 to 34,095 s each on 16 vCPUs (AMD EPYC).", "rev-vdW-DF2 single point in our DFT code, with a search for lower electronic states (145 atoms): 212 s on 16 vCPUs (Intel Xeon 6975P-C).", "RPBE single point in our DFT code, with a search for lower electronic states (145 atoms): 132 s on 16 vCPUs (Intel Xeon).", "HSE06-D3(BJ) single point in our DFT code, with a search for lower electronic states (145 atoms): 30 s on one H100.", "rev-vdW-DF2 single points on 5 structures in our DFT code, with a search for lower electronic states (145 atoms): 958 s on 16 vCPUs (Intel Xeon).", "RPBE single points on 5 structures in our DFT code, with a search for lower electronic states (145 atoms): 1,186 s on 16 vCPUs (Intel Xeon).", "HSE06-D3(BJ) single points on 5 structures in our DFT code, with a search for lower electronic states (145 atoms): 145 s on one H100.", "r²SCAN+rVV10 force constants by finite differences in our DFT code, 6 runs (145 atoms): 504 to 1,136 s each on 16 vCPUs (AMD EPYC, AMD EPYC 9755, Intel Xeon, Intel Xeon 6975P-C)."]}